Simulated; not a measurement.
{"material": "amorphous SiO₂/largely crystalline HfO₂ with an oxide layer of 50% Sr and 50% Ti", "family": "dipole layers between amorphous silica and largely crystalline hafnia", "design": {"dopant": "Sr", "codopant": "Ti", "share": 50}, "added_cations_1e14_per_cm2": {"Sr": 3.63, "Ti": 3.63}, "method": "Learned potentials made this structure. NEP89 quenched the two films, and PET-MAD relaxed them, and then, with every mass set to 25 u, melted the middle of the stack at 5000 K, held it at 3200 K for 4.5 ps, cooled it to 1400 K in 9 ps and then to 100 K, and relaxed it. r²SCAN at 500 eV (PAW, Γ point, dipole correction) then relaxed it for up to 12 steps, towards 0.12 eV/Å. Atoms tagged 0 stayed where the potentials put them, and those tagged 2 moved as one body. The undoped stacks' and crystalline oxides' values were calculated beforehand in the DFT code, with the same PAW files. A threshold shift is the vacuum step of a blank, which is the same stack with a layer of HfO₂, less this stack's.", "check_against_measurements": "This method missed its check: for six elements, differences between mean shifts were 0.32 V off, where 0.25 was allowed and predicting no change gives 0.44. That supports a large change's direction, and not its size. The other quantities are unchecked. Measured with Sr alone, in other stacks: the most negative of five caps of unknown dose (Kirsch et al., Applied Physics Letters, 2008), whose shifts were 0.25 to 0.6 V in size (Sivasubramani et al., VLSI Symposium 2007). Measured with Ti alone, in other stacks: about +0.25 V for 1 nm of its oxide (Maeng et al., Applied Physics Letters 96, 082905, 2010).", "limits": "There is no silicon channel, gate metal or fixed charge, and the layer was put at the interface by hand. The potentials have no explicit long-range electrostatics. PET-MAD's energies favour large dipoles more than r²SCAN's do, so it probably exaggerates differences between layers. The slab's free faces can set its gap. The melt's height is fixed by an assumed volume for each oxide, which the added thickness mostly repeats.", "note": "This is one small glass. Its step scatters from glass to glass by 0.6 to 1.2 V, depending on the layer, so only the mean of many is a prediction. A state's shares are as the DFT code divides it among the atoms, and another division would give other shares.", "zero_of_the_shifts": "The blank only adds HfO₂ to HfO₂, which should shift nothing, yet its vacuum step lies 0.26 ± 0.05 V from that of the stack with no layer, for an unknown cause. So the zero of these shifts is unsure by about that much, and those from the blank were mostly more negative than the measured ones.", "threshold_shift_of_all_cells_V": {"mean": -0.597, "standard_error": 0.075, "cells": 128, "mean_from_the_stack_with_no_layer": -0.332}, "r2SCAN": {"vacuum_step_hafnia_less_silica_eV": -1.011, "slab_gap_eV": 3.141, "highest_filled_state_shares": {"O": 0.94, "Si": 0.0, "Hf": 0.05, "Ti": 0.0, "Sr": 0.0}, "lowest_empty_state_shares": {"O": 0.22, "Si": 0.01, "Hf": 0.03, "Ti": 0.74, "Sr": 0.0}, "threshold_shift_V": -0.514, "largest_force_left_eV_per_angstrom": 0.117, "dopants": {"Sr": {"effective_coordination_number": 5.57, "oxygen_bond_angstrom": 2.595, "share_of_its_oxygens_on_Si": 0.48, "share_of_its_oxygens_on_Hf": 0.43}, "Ti": {"effective_coordination_number": 4.69, "oxygen_bond_angstrom": 1.885, "share_of_its_oxygens_on_Si": 0.5, "share_of_its_oxygens_on_Hf": 0.44}}, "Si_O_Si_bridges": 43, "oxygens_on_one_Si": 11, "O_O_bonds": 0}, "structure_from_the_learned_potentials": {"cell_angstrom": [10.5, 10.5, 29.0], "elements": "O Si Si O O O Si O O O O Si O Si Si O Si Si O O O Si Si O O O O O O O O O Si O O O Si Si O O O Si O O O O Si O Si O Si O O O O Si O O Si Si O O Si Si O O Si O Si O O O Hf O O Hf O O Hf O O O Hf Hf Hf O O Hf O O Hf O O Hf O O O Hf O O O O O O Hf Hf O O O O O O O O O O O Hf Hf O O O O O O Hf Hf O O Hf O O Hf Hf Hf O O O O Hf O Hf Hf Hf O O Ti Sr O O O O O O O O Sr Sr O Ti O Sr Ti Ti", "tags": "11011110011110101111101110110111100101000000001100000110011111001001000012212211222112212211122211111112211121121222122111212212221122222111122111111111111111111111", "positions_angstrom": [[1.356, 2.415, 9.613], [1.626, 7.959, 9.387], [0.545, 3.571, 8.822], [0.222, 2.271, 12.042], [0.03, 4.608, 9.944], [7.986, 2.762, 11.932], [4.403, 1.475, 14.337], [4.433, 6.752, 5.235], [5.133, 9.379, 5.73], [9.054, 9.225, 10.85], [4.858, 5.49, 9.467], [9.964, 6.026, 10.537], [8.904, 0.418, 12.761], [8.955, 9.348, 6.871], [5.372, 9.284, 13.24], [5.259, 4.156, 5.29], [9.007, 8.111, 15.01], [8.322, 9.434, 12.319], [8.683, 8.259, 13.392], [6.031, 1.75, 10.219], [9.679, 5.766, 12.078], [8.358, 6.497, 8.125], [3.308, 9.926, 11.176], [5.54, 3.788, 11.969], [2.515, 3.501, 11.754], [4.256, 7.725, 7.672], [8.637, 6.448, 9.701], [0.388, 7.302, 10.158], [6.817, 6.023, 8.048], [5.151, 0.502, 13.312], [5.686, 7.512, 13.43], [6.716, 9.457, 12.247], [5.792, 0.326, 9.456], [9.848, 2.943, 7.847], [9.446, 10.3, 8.085], [9.74, 9.509, 15.384], [4.066, 5.213, 5.669], [1.704, 2.213, 11.198], [5.896, 3.523, 7.701], [5.955, 1.586, 5.775], [10.474, 4.151, 5.558], [6.244, 3.152, 6.155], [1.408, 8.662, 7.908], [2.59, 8.597, 5.667], [10.284, 9.016, 5.946], [8.441, 7.936, 7.445], [6.608, 3.014, 11.034], [9.185, 1.223, 10.219], [6.064, 0.06, 6.389], [7.864, 3.404, 5.968], [1.165, 8.214, 6.375], [2.559, 4.74, 5.221], [1.379, 4.453, 7.724], [7.202, 10.064, 9.453], [2.506, 0.832, 11.416], [1.242, 4.994, 6.172], [0.971, 6.608, 6.204], [2.565, 6.647, 9.289], [9.209, 1.67, 11.775], [8.786, 10.278, 9.601], [3.862, 9.112, 12.474], [7.066, 4.122, 9.936], [9.262, 3.897, 6.633], [3.867, 6.323, 8.462], [4.577, 10.133, 10.211], [5.434, 0.229, 7.889], [4.122, 8.143, 6.074], [2.222, 9.054, 10.378], [6.134, 4.733, 8.762], [9.126, 5.378, 7.275], [7.634, 10.082, 6.232], [3.843, 5.244, 7.268], [3.687, 2.337, 18.447], [5.602, 7.691, 21.962], [5.6, 10.414, 21.769], [0.318, 2.123, 18.227], [9.101, 7.69, 21.961], [7.353, 5.204, 23.724], [9.938, 5.25, 16.398], [7.208, 4.029, 19.051], [9.104, 10.414, 21.769], [0.35, 2.763, 23.774], [9.101, 3.911, 23.35], [8.964, 5.072, 19.553], [3.234, 5.17, 16.08], [3.85, 5.205, 23.724], [9.099, 2.44, 21.961], [3.872, 7.649, 18.249], [3.85, 8.013, 23.776], [7.351, 2.763, 23.779], [9.019, 10.251, 19.684], [7.256, 0.754, 16.008], [8.865, 6.302, 17.918], [9.102, 9.16, 23.352], [0.352, 8.012, 23.775], [0.352, 10.455, 23.726], [2.609, 6.007, 17.895], [2.235, 5.1, 19.658], [4.131, 3.869, 19.694], [5.458, 9.271, 14.963], [5.657, 9.021, 17.685], [7.272, 8.994, 19.777], [0.276, 9.225, 19.714], [0.35, 5.205, 23.724], [2.102, 3.91, 23.35], [7.416, 7.725, 18.215], [3.845, 6.426, 20.079], [5.363, 1.107, 18.004], [7.351, 10.453, 23.726], [8.958, 1.214, 18.25], [3.007, 2.11, 13.793], [9.103, 5.164, 21.766], [3.859, 1.112, 20.125], [2.102, 10.413, 21.769], [5.602, 5.165, 21.768], [5.602, 2.44, 21.963], [7.285, 0.988, 20.22], [5.602, 3.911, 23.351], [7.351, 6.576, 22.25], [5.728, 6.475, 18.117], [0.305, 1.251, 20.071], [9.843, 3.921, 18.064], [2.102, 2.439, 21.961], [1.861, 3.389, 18.73], [3.851, 2.764, 23.777], [3.851, 1.324, 22.252], [5.703, 5.13, 19.664], [7.352, 8.012, 23.778], [2.1, 5.164, 21.767], [2.101, 9.16, 23.351], [0.369, 5.83, 20.034], [3.965, 9.065, 19.766], [0.35, 6.575, 22.25], [5.602, 9.161, 23.352], [0.35, 1.324, 22.251], [2.101, 7.691, 21.959], [3.851, 10.454, 23.727], [7.432, 6.404, 20.102], [2.127, 0.974, 18.055], [2.072, 10.026, 19.567], [1.288, 4.717, 15.832], [7.35, 1.325, 22.252], [3.851, 6.576, 22.25], [5.648, 10.358, 19.682], [3.291, 4.983, 13.986], [8.848, 4.33, 15.142], [5.671, 10.433, 16.449], [0.733, 4.475, 13.407], [4.098, 0.779, 15.784], [8.714, 9.304, 17.762], [2.354, 8.855, 17.834], [4.02, 7.105, 16.082], [7.59, 7.774, 15.842], [5.245, 2.866, 14.384], [4.187, 3.671, 16.943], [10.047, 6.911, 15.241], [6.725, 3.421, 16.362], [1.776, 10.116, 15.902], [6.066, 5.486, 15.176], [5.727, 7.202, 15.227], [0.03, 1.283, 16.363], [7.437, 5.484, 13.072], [3.958, 3.631, 13.057], [8.965, 0.265, 16.599]]}, "structure_after_r2SCAN": {"cell_angstrom": [10.5, 10.5, 29.0], "elements": "O Si Si O O O Si O O O O Si O Si Si O Si Si O O O Si Si O O O O O O O O O Si O O O Si Si O O O Si O O O O Si O Si O Si O O O O Si O O Si Si O O Si Si O O Si O Si O O O Hf O O Hf O O Hf O O O Hf Hf Hf O O Hf O O Hf O O Hf O O O Hf O O O O O O Hf Hf O O O O O O O O O O O Hf Hf O O O O O O Hf Hf O O Hf O O Hf Hf Hf O O O O Hf O Hf Hf Hf O O Ti Sr O O O O O O O O Sr Sr O Ti O Sr Ti Ti", "tags": "11011110011110101111101110110111100101000000001100000110011111001001000012212211222112212211122211111112211121121222122111212212221122222111122111111111111111111111", "positions_angstrom": [[1.394, 2.432, 9.596], [1.645, 7.982, 9.393], [0.545, 3.571, 8.822], [0.266, 2.35, 12.013], [0.033, 4.614, 9.939], [8.024, 2.818, 11.917], [4.523, 1.642, 14.258], [4.433, 6.752, 5.235], [5.133, 9.379, 5.73], [9.122, 9.291, 10.814], [4.858, 5.486, 9.464], [9.983, 6.044, 10.522], [8.994, 0.498, 12.73], [8.955, 9.348, 6.871], [5.472, 9.44, 13.186], [5.259, 4.156, 5.29], [9.18, 8.32, 14.952], [8.401, 9.527, 12.276], [8.78, 8.37, 13.349], [6.055, 1.797, 10.205], [9.722, 5.8, 12.068], [8.358, 6.497, 8.125], [3.328, 9.978, 11.179], [5.599, 3.894, 11.892], [2.564, 3.567, 11.706], [4.256, 7.725, 7.672], [8.649, 6.462, 9.699], [0.401, 7.321, 10.146], [6.817, 6.023, 8.048], [5.202, 0.658, 13.196], [5.777, 7.68, 13.391], [6.8, 9.594, 12.177], [5.81, 0.37, 9.452], [9.848, 2.943, 7.847], [9.446, 10.3, 8.085], [9.885, 9.747, 15.262], [4.066, 5.213, 5.669], [1.744, 2.271, 11.183], [5.896, 3.523, 7.701], [5.955, 1.586, 5.775], [10.474, 4.151, 5.558], [6.244, 3.152, 6.155], [1.408, 8.662, 7.908], [2.59, 8.597, 5.667], [10.284, 9.016, 5.946], [8.441, 7.936, 7.445], [6.657, 3.059, 11.004], [9.204, 1.293, 10.186], [6.064, 0.06, 6.389], [7.864, 3.404, 5.968], [1.165, 8.214, 6.375], [2.559, 4.74, 5.221], [1.379, 4.453, 7.724], [7.221, 10.114, 9.448], [2.498, 0.868, 11.438], [1.242, 4.994, 6.172], [0.971, 6.608, 6.204], [2.576, 6.662, 9.297], [9.258, 1.748, 11.739], [8.802, 10.337, 9.587], [3.925, 9.219, 12.491], [7.128, 4.136, 9.887], [9.262, 3.897, 6.633], [3.867, 6.323, 8.462], [4.58, 10.199, 10.201], [5.434, 0.229, 7.889], [4.122, 8.143, 6.074], [2.258, 9.067, 10.393], [6.134, 4.733, 8.762], [9.126, 5.378, 7.275], [7.634, 10.082, 6.232], [3.843, 5.244, 7.268], [3.886, 2.627, 18.346], [5.831, 8.006, 21.858], [5.83, 10.729, 21.665], [0.542, 2.404, 18.107], [9.33, 8.005, 21.857], [7.582, 5.52, 23.619], [10.125, 5.509, 16.334], [7.419, 4.355, 18.931], [9.333, 10.729, 21.665], [0.58, 3.079, 23.669], [9.33, 4.227, 23.246], [9.193, 5.374, 19.464], [3.418, 5.444, 15.977], [4.079, 5.52, 23.62], [9.328, 2.755, 21.857], [4.08, 7.944, 18.168], [4.08, 8.328, 23.672], [7.58, 3.078, 23.675], [9.243, 10.563, 19.578], [7.464, 1.031, 15.894], [9.113, 6.605, 17.848], [9.332, 9.476, 23.248], [0.581, 8.328, 23.671], [0.581, 10.77, 23.622], [2.83, 6.284, 17.798], [2.457, 5.388, 19.555], [4.361, 4.172, 19.568], [5.718, 9.5, 14.88], [5.882, 9.316, 17.618], [7.501, 9.308, 19.692], [0.503, 9.551, 19.618], [0.579, 5.52, 23.62], [2.331, 4.226, 23.246], [7.647, 8.007, 18.142], [4.063, 6.731, 19.978], [5.587, 1.415, 17.882], [7.58, 10.769, 23.622], [9.18, 1.507, 18.126], [3.097, 2.264, 13.783], [9.332, 5.48, 21.662], [4.084, 1.42, 20.018], [2.331, 10.728, 21.665], [5.831, 5.48, 21.663], [5.831, 2.755, 21.859], [7.506, 1.313, 20.103], [5.831, 4.226, 23.246], [7.58, 6.891, 22.146], [5.946, 6.783, 18.011], [0.52, 1.579, 19.962], [10.058, 4.2, 18.0], [2.331, 2.754, 21.857], [2.072, 3.674, 18.64], [4.08, 3.079, 23.672], [4.08, 1.64, 22.148], [5.921, 5.44, 19.565], [7.581, 8.328, 23.673], [2.33, 5.48, 21.663], [2.331, 9.476, 23.247], [0.598, 6.128, 19.933], [4.194, 9.37, 19.671], [0.58, 6.89, 22.145], [5.831, 9.476, 23.248], [0.579, 1.64, 22.146], [2.33, 8.006, 21.855], [4.08, 10.77, 23.623], [7.656, 6.712, 20.002], [2.344, 1.256, 17.935], [2.302, 10.334, 19.468], [1.469, 4.962, 15.775], [7.58, 1.64, 22.148], [4.08, 6.891, 22.145], [5.882, 10.672, 19.58], [3.412, 5.159, 13.888], [9.021, 4.57, 15.095], [5.899, 10.685, 16.366], [0.817, 4.562, 13.394], [4.282, 0.941, 15.707], [8.936, 9.593, 17.669], [2.561, 9.137, 17.752], [4.192, 7.39, 15.987], [7.788, 7.983, 15.81], [5.363, 3.028, 14.29], [4.358, 3.937, 16.818], [10.263, 7.163, 15.188], [6.901, 3.622, 16.326], [1.95, 10.343, 15.781], [6.183, 5.691, 15.145], [5.907, 7.427, 15.188], [0.244, 1.541, 16.238], [7.49, 5.578, 13.037], [4.028, 3.775, 12.983], [9.177, 0.538, 16.483]]}, "run_times": ["melt and quench of 2 cells with the learned potential PET-MAD, 64 runs (164 atoms): 2,207 to 5,026 s each on 4 vCPUs (AMD EPYC, Intel Xeon).", "r²SCAN relaxation, 128 runs (164 atoms): 118 to 1,129 s each on 16 vCPUs (AMD EPYC, Intel Xeon).", "HSE06 single point, 4 runs (164 atoms): 443 to 894 s each on 16 vCPUs (AMD EPYC, Intel Xeon)."]}